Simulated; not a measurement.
{"formula": "Se", "space_group": "P3_121", "property": "phonon spectrum", "method": {"name": "harmonic phonons by finite displacements in r²SCAN+rVV10", "program": "The DFT code for the forces and phonopy 4.13 for the dynamical matrices, with our own scripts for the force constants, their interpolation and the sums", "known_error": "In our tests of r²SCAN on insulators without moments, the highest optical frequency at Γ, without any longitudinal shift, was typically 1.3% from the measured one (91 crystals) and the entropy at 298 K 1.2% (62), with nine in ten within about 6 and 4%, but one soft polar mode was 30% too low. Those tests had phonopy's usual interpolation, and not this one, which hasn't been tested against measurement. It's least sure for the softest sound waves, which it can make too stiff or too soft, and so for the displacements, above all in layers, chains or molecules."}, "notes": ["The force constants are from frozen waves at 14 distinct wavevectors, on a superlattice that is at least 17 Å across.", "The sums over the modes are given whether or not the crystal survives to each temperature, and leave out anharmonicity and thermal expansion.", "An element's Born charges are left out, though with three or more atoms in the cell they can raise longitudinal modes near Γ.", "An instability between the calculated wavevectors could be missed, as could a weak one to a uniform strain.", "The Debye temperature is that of a Debye spectrum with the same mean frequency, and can lie far from the usual one, which rests on the sound waves."], "caution": "The crystal's structure or ground state is in some doubt; see the notes after the results.", "structure": {"cell": {"a": 4.299, "c": 5.036}, "sites": [["Se", "3a", 0.2282, 0, "1/3"]], "relaxed_in": "r²SCAN+rVV10", "starting_structure": "a measured one from the Crystallography Open Database"}, "values": {"has_imaginary_modes": false, "highest_frequency_cm-1": 257, "optical_frequencies_at_gamma_cm-1": [109, 144, 144, 222, 222, 231], "frequencies_at_zone_boundary_cm-1": {"L": [44, 53, 73, 93, 123, 130, 193, 224, 239], "M": [47, 49, 60, 77, 130, 138, 214, 218, 249], "A": [65, 65, 65, 92, 131, 131, 198, 232, 232]}, "dispersion_cm-1": {"(ζ, 0, 0)": {"ζ = 0": [0, 0, 0, 109, 144, 144, 222, 222, 231], "ζ = 1/8*": [15, 19, 27, 105, 144, 144, 221, 221, 234], "ζ = 1/4*": [28, 36, 48, 93, 141, 142, 219, 220, 241], "ζ = 3/8*": [40, 47, 58, 80, 134, 139, 216, 219, 247], "ζ = 1/2": [47, 49, 60, 77, 130, 138, 214, 218, 249]}, "(ζ, ζ, 0)": {"ζ = 0": [0, 0, 0, 109, 144, 144, 222, 222, 231], "ζ = 1/6": [22, 48, 49, 89, 139, 141, 217, 221, 244], "ζ = 1/4*": [34, 49, 53, 82, 132, 136, 214, 218, 252], "ζ = 1/3": [34, 48, 48, 83, 132, 132, 215, 215, 257], "ζ = 1/2": [47, 49, 60, 77, 130, 138, 214, 218, 249]}, "(0, 0, ζ)": {"ζ = 0": [0, 0, 0, 109, 144, 144, 222, 222, 231], "ζ = 1/8*": [18, 19, 35, 109, 131, 151, 215, 227, 231], "ζ = 1/4*": [34, 38, 64, 108, 115, 152, 207, 230, 231], "ζ = 3/8*": [50, 55, 74, 101, 115, 144, 201, 231, 232], "ζ = 1/2": [65, 65, 65, 92, 131, 131, 198, 232, 232]}}, "density_of_states": {"bin_width_cm-1": 20, "percent_of_modes": [1, 6, 18, 9, 8, 8, 10, 7, 0, 4, 8, 16, 5]}, "mean_frequency_cm-1": 131, "debye_temperature_of_the_mean_frequency_K": 251, "widest_gap_cm-1": 41, "branch_groups": [{"branches": 6, "range_cm-1": [0, 152]}, {"branches": 3, "range_cm-1": [193, 257]}], "zero_point_energy_meV_per_atom": 24.3, "vibrational_free_energy_meV_per_atom": {"50 K": 23, "100 K": 16, "200 K": -11, "298 K": -49, "600 K": -209, "1000 K": -481}, "vibrational_entropy_J_per_K_mol_atoms": {"50 K": 7.8, "100 K": 18.0, "200 K": 32.4, "298 K": 41.7, "600 K": 58.8, "1000 K": 71.4}, "isochoric_heat_capacity_J_per_K_mol_atoms": {"50 K": 11.0, "100 K": 18.2, "200 K": 22.8, "298 K": 23.9, "600 K": 24.7, "1000 K": 24.8}, "isochoric_specific_heat_at_298_K_J_per_g_K": 0.303, "mean_on_site_force_constant_N_per_m": {"Se": 105}, "rms_displacement_along_one_axis_at_298_K_Å": {"Se": 0.143}, "rms_displacement_along_one_axis_at_0_K_Å": {"Se": 0.05}, "rms_displacement_by_axis_at_298_K_Å": {"Se": {"c": 0.112, "perpendicular to c": 0.156}}}, "measured": ["Measured: Debye temperature 151.7 K (hexagonal, calorimetric).", "Measured: Debye temperature 152.5 K (trigonal, single crystal, calorimetric).", "Measured: Debye temperature 151.7 K (hexagonal, calorimetric, low-temperature limit, below 4 K).", "Measured: heat capacity 25.363 J/(mol K) (α, 298.15 K, standard reference state).", "Measured: heat capacity 25.4 J/(mol K), or 25.4 J/(K·mol of atoms) (gray, 298 K).", "Measured: heat capacity 25.3 J/(mol K) (hexagonal, 293 K).", "Measured: highest zone-centre phonon 237 cm⁻¹ (trigonal, A1 Raman).", "Measured: highest zone-centre phonon 233 cm⁻¹ (trigonal, vibrational spectroscopy).", "Measured: standard entropy 42.44 J/(mol K) (black, hexagonal, 298 K).", "Measured: standard entropy 10.15 cal/(mol K) (hexagonal (gray)).", "Measured: standard entropy 42.442 J/(mol K) (α, 298.15 K, standard reference state)."], "ground_state": {"method": "r²SCAN+rVV10", "program": "dft", "energy_above_hull_meV_per_atom": 0, "magnetic_order": "none"}, "notes_on_the_results": {"notes": ["For the interpolation, each force constant is shared among its pair's periodic images, with weights that fall as the seventh power of their distance, and the shares are then adjusted to meet Born and Huang's conditions of rotational invariance and zero stress. That leaves the modes at the superlattice's own wavevectors as they were calculated.", "The zone's boundary is listed only where a wave doubles the cell. The softest mode there moves the atoms mostly perpendicular to c.", "The dispersion's lines are in the reciprocal axes of the conventional cell, and run from Γ up to the wave that doubles the primitive cell. A point with * is interpolated, which is least sure for the lowest branches, and can make a real mode imaginary, or an imaginary one real.", "The remaining notes are on the crystal's structure and ground state.", "At its size, the gap in r²SCAN+rVV10 is typically 20 to 40% too narrow, by our tests, and can be under half the real one."]}, "run_times": {"this_property": ["r²SCAN+rVV10 single point, 18 runs: from 9 s (3 atoms, 288 k-points) to 23 s (6 atoms, 144 k-points) on 4 vCPUs (AMD EPYC), summing to 5.6 min.", "r²SCAN+rVV10 single point, 59 runs: from 5 s (9 atoms, 96 k-points) to 20 s (18 atoms, 48 k-points) on 16 vCPUs (AMD EPYC), summing to 14 min.", "phonopy, phonon spectrum and thermal properties from given force constants (3 atoms): 1 s on 4 vCPUs (AMD EPYC).", "phonopy, phonon spectrum and thermal properties from given force constants (3 atoms): 1 s on 1 vCPU (Intel Xeon).", "phonopy, phonon density of states from given force constants (3 atoms): 1 s on 1 vCPU (Intel Xeon).", "phonopy, phonon dispersion from given force constants (3 atoms): 1 s on 1 vCPU (Intel Xeon).", "Together these used 4.2 vCPU-hours."]}}